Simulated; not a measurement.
{"formula": "Sr3YAl8", "space_group": "R3m", "property": "barrier to an atom's migration", "of": {"atom": "Al", "mechanism": "interstitial", "path": "the easiest that leads in all three directions"}, "method": {"name": "r²SCAN in a supercell, on paths from nudged elastic bands in the learned potential PET-MAD", "program": "The DFT code, with UPET 0.3.1 and ASE 3.30 for the paths", "known_error": ""}, "notes": ["The barrier is the least energy, above the lowest form of one isolated interstitial, at which the hops that were found join into one network in three directions. The energy to make the interstitial, its binding to other defects, and zero-point motion are left out.", "The supercell has 48 atoms and repeats every 11.5 Å, with the crystal's lattice held. The interstitial is neutral, since the crystal is a metal.", "The potential's own figures and the hops' lengths come from structures that the learned potential PET-MAD relaxed and DFT didn't. The potential was trained on r²SCAN.", "An element's sites are numbered in the order in which the structure lists them.", "The search follows a limited number of forms and hops, and can miss a lower path.", "Fixed settings of the search for hops, unless a run says otherwise: BFGS relaxes the defect's forms to 0.015 eV/Å or for 150 steps, whichever comes first. Each hop is first relaxed halfway along, in up to 5 of the roomiest ways past the atoms in between. Only hops that may bear on a barrier, and a few more, get a band, by one of those ways. Another way gets one only if its middle lies below that band's top, so a lower way can be missed. A band starts with 5 to 9 images between its ends, and has springs of 1 eV/Å² and the improved tangent. FIRE moves it to 0.3 eV/Å or for 25 steps, and then, with its top image climbing and looser limits for the others, to 0.04 eV/Å or for 80 steps. A band that passes a resting place is split there. A top image that hasn't settled is then moved on its own, by BFGS. A hop is given up if its ends relax to other places, if over 0.12 eV/Å is left on its top image, or if an atom jumps over 2.2 Å between images. In a larger cell BFGS relaxes each form and saddle to 0.01 eV/Å or for 110 steps, with a saddle kept from moving along its unstable mode, or along its band if none is found. It counts as lost there if its fastest atom's distance to one of its 4 nearest neighbours changes by over 0.3 Å. Any band still running 120 minutes into the search is stopped, and so is any relaxation at 180 minutes.", "Fixed settings of the denser bands in PET-MAD: up to 12 hops that still have no saddle, and may decide the easiest path or the barrier that was asked for, get such bands from two starts, and keep the lower. Those have 7 to 35 images between their ends, whatever number the run has set, and springs of 5 eV/Å². FIRE moves them whole for up to 250 steps, and only then do their top images climb, by BFGS. They are given up 220 minutes into the search, and in this potential the search's other two limits on time are 180 minutes longer than usual.", "Fixed settings of DFT's correction of a hop: it takes up to 10 quasi-Newton steps, which start from the potential's force constants and move no atom over 0.2 Å. They end once the next is predicted to change the energy by under 0.02 eV, or 0.06 after the last that is allowed, and that change is added. A saddle whose first forces reach 0.15 eV/Å (rms) is also tested by a step off it, if any step is left."], "caution": "Some of these results are doubtful; see the notes after them.", "values": {"barrier_in_all_three_directions_eV": 0.62, "hops_calculated_in_DFT": [{"between": "form B and form D", "atoms_move_in_step": false, "atoms_move_by_Å": [2.1, 2.06], "saddle_above_the_lowest_form_eV": 0.62}, {"between": "form C and form D", "atoms_move_in_step": false, "atoms_move_by_Å": [3.6, 1.91, 0.92], "saddle_above_the_lowest_form_eV": 0.62}], "energy_above_the_lowest_form_eV": {"form A": 0.0, "form C": 0.12, "form B": 0.19, "form D": 0.33}, "neighbours_of_the_atom_that_moves_farthest": {"at_the_limiting_saddle": "3 Al at 2.37 to 2.54 Å and 1 Y at 2.83 Å", "nearest_other_atom_there": "Al at 2.88 Å", "nearest_Al_when_it_is_on_its_lattice_site": "6 at 2.83 to 2.93 Å"}, "by_the_learned_potential_alone": {"barrier_in_all_three_directions_without_size_correction_eV": null, "energies_along_the_limiting_hop_without_size_correction_eV": [0.16, 0.4, 0.52, 0.42, 0.16, 0.62, 0.82, 0.77, 0.61], "limiting_hop_bows_by_Å": 1.1}}, "structure": {"cell": {"a": 5.768, "c": 28.16}, "sites": [["Sr", "3a", 0, 0, 0], ["Sr", "3a", 0, 0, 0.1245], ["Sr", "3a", 0, 0, 0.499], ["Y", "3a", 0, 0, 0.6243], ["Al", "3a", 0, 0, 0.3118], ["Al", "3a", 0, 0, 0.8117], ["Al", "9b", 0.166, 0.834, 0.8975], ["Al", "9b", 0.1683, 0.8317, 0.393]], "relaxed_in": "r²SCAN", "starting_structure": "a calculated one, made by putting other elements into a structure from the Materials Project or the Crystallography Open Database and relaxing it with the learned potential PET-OMat"}, "ground_state": {"method": "r²SCAN", "program": "dft", "energy_above_hull_meV_per_atom": 37, "magnetic_order": "none"}, "notes_on_the_results": {"notes": ["As the potential relaxes it in this supercell, without DFT, the interstitial can rest in several forms. Form A is at (0.00, 0.00, 0.75), with 4 Al at 2.41 Å, 6 Sr at 3.47 to 4.04 Å and 1 Y at 3.47 Å. Form B, which is 0.11 eV higher, is at (0.00, 0.00, 0.38), with 4 Al at 2.41 to 2.47 Å and 4 Sr at 3.23 to 3.54 Å. Form C, which is 0.16 eV higher, is a pair of Al atoms 2.36 Å apart, in place of one on a site of Al2. Form D, which is 0.61 eV higher, is at (0.17, 0.35, 0.27), with 3 Al at 2.48 Å and 1 Y at 2.64 Å.", "For 2 of the other forms, DFT's energy is that of a structure which the potential relaxed and DFT didn't, since DFT's forces on it were already small. The path also needs 2 other kinds of hop, with lower saddles, which this calculation left to the potential.", "The barrier isn't corrected for the strain between the defect and its periodic copies, which is often worth 0.1 eV. The potential's correction, from a cell of 288 atoms (19.9 Å), wasn't applied, since the potential misses r²SCAN's energy for a form or saddle here by over 0.2 eV.", "In the potential, and before any correction for the cell's size, the limiting hop has a resting place on the way, 0.66 eV below the saddle.", "On the potential's interstitial and saddle, r²SCAN found forces of 0.07 eV/Å (rms). Relaxing them in r²SCAN moved atoms by up to 0.13 Å. That took 1 step for the interstitial and 1 step for the saddle.", "Of 14 candidate hops, the potential has a finished band for 10. The search dropped 1 of the 14 beforehand, for lying over about 5 eV halfway or for sliding to another resting place. With no correction for the cell's size, it has the limiting hop's top at 0.82 eV. The lowest hops that this calculation left to the potential are one from form A to form B, in which 2 atoms move together, by 1.77 and 1.68 Å, with its top at 0.13 eV; one from form A to form C, in which 2 atoms move together, by 1.44 and 0.85 Å, at 0.16 eV; one from form C to form B, in which 3 atoms move together, by 2.22, 1.71 and 1.44 Å, at 0.16 eV. Those with no finished band include one from form D to form D, in which 2 atoms move, by 2.05 and 2.05 Å, whose roughly relaxed middle lies at 0.93 eV.", "The easiest path, which crosses the crystal in the ab plane, takes 0.17 eV with a size correction, by a calculation that rests partly on structures which only the potential relaxed.", "The potential's own barrier has no value, since the interstitial's forms shift against each other by 0.36 eV between supercells of 48 and 288 atoms. Taken as they stand, its energies give 0.82 eV in this supercell.", "In the supercell the potential has 0.13 eV for the saddle that limits its own easiest path, and on the same structures, with no atom moved, a second potential, PET-OMat, has 0.12 eV."]}, "run_times": {"this_property": ["The learned potential PET-MAD, relaxations and nudged elastic bands for an interstitial's hops, then single points of the smaller cell in PET-OMat (49 atoms, at least 10 paths, minima and saddles relaxed again with 289 atoms): 16 min on 16 vCPUs (Intel Xeon).", "The learned potential PET-MAD, finite-difference Hessian to precondition DFT's steps, 6 runs (49 atoms): 30 to 37 s each on 4 vCPUs, summing to 3.4 min.", "r²SCAN single point, 10 runs (49 atoms, 4×4×4 k-mesh): 35 s to 1.9 min each on 16 vCPUs (Intel Xeon), summing to 10 min.", "Together these used 7.4 vCPU-hours."]}}